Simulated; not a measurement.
{"formula": "CaGd2O4", "space_group": "Cmcm", "property": "altermagnetism and spin splitting", "method": {"name": "r²SCAN", "program": "dft", "known_error": "Its classing of a given order agreed with a second analysis for all 137 antiferromagnets in our tests, so it is as sure as the calculated order and structure."}, "notes": ["The remaining notes are on the crystal's structure and ground state.", "The gap in r²SCAN is typically 20 to 30% too narrow, by our tests.", "r²SCAN can choose the wrong magnetic order, or give one to a crystal that really has none."], "caution": "The crystal's structure or ground state is in some doubt; see the notes after the results.", "structure": {"cell": {"a": 3.344, "b": 11.167, "c": 11.009}, "sites": [["Ca", "4c", 0, 0.1125, 0.25], ["Gd", "8f", 0, 0.368, 0.0753], ["O", "4a", 0, 0, 0], ["O", "4c", 0, 0.4711, 0.25], ["O", "8f", 0, 0.268, 0.6144]], "relaxed_in": "r²SCAN", "starting_structure": "a calculated one from the Materials Project"}, "values": {"is_altermagnet": false, "largest_spin_moment_within_a_sphere_μB": 6.83, "best_other_order_less_best_altermagnet_meV_per_magnetic_atom": -2.9}, "ground_state": {"method": "r²SCAN", "program": "dft", "energy_above_hull_meV_per_atom": 92, "magnetic_order": "antiferromagnetic"}, "notes_on_the_results": {"notes": ["In the calculated order, spins are parallel out to 3.34 Å, and opposed in all of the Gd–Gd pairs at 3.38 Å and in all at 3.53 Å. The real crystal's pattern can be another.", "It isn't an altermagnet, since an inversion takes one spin's atoms to the other's, which makes the two spins' bands the same at every k-point. Of the orders that were searched, the best altermagnet lies 2.9 meV per Gd higher. That compares the best order of each sort on the structure and k-points of the search's rougher runs, and so leaves out what each gains by relaxing.", "The remaining notes are on the crystal's structure and ground state.", "Another structure of this formula, one from the Materials Project in space group Pnma, lies 17 meV per atom below the crystal.", "In rougher runs, whose k-points may differ, another magnetic order lies only 1.5 meV per Gd above the one that is given, and has a gap in r²SCAN that is about 0.3 eV narrower."]}}